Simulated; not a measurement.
{"property": "adsorption energy", "adsorbate": "TaCl5", "adsorbate_name": "tantalum pentachloride", "adsorbate_formula": "Cl5Ta", "surface": "α-cristobalite SiO₂(101) with 4.9 single silanols per nm²", "series": ["Adsorption of compounds of Ta on α-cristobalite SiO₂(101) with 4.9 single silanols per nm², changing the ligands", "Adsorption of the compounds MCl5 on α-cristobalite SiO₂(101) with 4.9 single silanols per nm², changing the central atom M", "Adsorption of TaCl5 on hydroxylated crystalline oxides, changing the oxide", "Adsorption of TaCl5 on hydroxylated SiO₂, changing its form and face", "Adsorption of TaCl5 on the metals, nitrides and oxides that meet in selective deposition, changing the surface", "Adsorption of TaCl5 on α-cristobalite SiO₂(101), changing how the surface is ended"], "definition": "The energy of the slab with one adsorbate, less those of the relaxed clean slab and the free adsorbate, so that a negative one means binding. It has no zero-point, thermal or spin–orbit term.", "method": "Plane-wave PAW DFT, with a dipole correction and Gaussian smearing of 0.01 eV, extrapolated to none. r²SCAN+rVV10 relaxed the slabs at a cutoff of 570 eV with the Γ point. rev-vdW-DF2, RPBE-D3, HSE06-D3 and ωB97M-V are self-consistent single points on those structures, at 510 eV (570 for ωB97M-V). D3 is the dftd3 library's, with zero damping for RPBE and Becke–Johnson damping for HSE06. The free adsorbate is in a box, at Γ. The DFT code's cutoffs are the middle of a smooth edge, and its single points have its search for lower electronic states. The slab's runs have no spin, and that with the adsorbate was tested for a magnetic state.", "slab": "The slab was cut from the bulk crystal, with two sheets of tetrahedra. Its lowest layers are held at the bulk's places, and their cut bonds are capped with H. Its top was annealed with the learned potential PET-MAD-S 1.6, and r²SCAN+rVV10 then chose among several forms. Its cell has 64 O, 32 Si and 16 H, and one adsorbate on one side, which is 0.61 per nm².", "search": "The learned potential PET-MAD with D3 and another learned potential proposed poses from 208 starts and 48 further moves. DFT took a few steps in 10 trials, and went on to relax 5. The search was for the whole molecule, and didn't look for its reactions, whose products may lie much lower. Starts were put in contact, so a barrier may lie between the gas and a structure here.", "known_errors": "Against 14 measured energies of small molecules on hydroxylated silica, r²SCAN+rVV10 failed our check. It missed them by 0.51 eV on average (95% of their mean), mostly binding too strongly, and changes between like cases by 0.30 eV (326%). The other methods' errors in the energies were 83% in rev-vdW-DF2, 78% in RPBE-D3, 101% in HSE06-D3 and 93% in ωB97M-V. All but one of those cases set a powder against the best site of a small patch of glass, which has deep hollows and strained Si. They leave out additions across a Si–O bond, by a rule made after the first results. On quartz, the one crystal, r²SCAN+rVV10's error was 5%. None of those adsorbates had Cl or Ta. In 76 adsorptions of molecules on silicon and, less often, its oxide and nitride, mostly weak ones, the mean differences from our values corrected to CCSD(T) were 8% (0.05 eV) for r²SCAN+rVV10, 10% for rev-vdW-DF2, 12% for ωB97M-V, 15% for RPBE-D3 and 17% for HSE06-D3. In 70 random cases, two searches that were at least as thorough as this one differed by over 0.05 eV in five (by up to 1.2 eV, or about 50%), and in a sixth only one of them found a minimum with the molecule whole. So a lower structure is missed in a few per cent or more. In 25 cases, 1.3 to 2 times the area moved the energy by 0.02 eV on average (1%), and 0.19 at most. In 27 cases on nine crystalline faces, a slab half as thick again moved it by 0.01 eV on average (1%) and 0.08 at most, but on rutile TiO₂(110) the thickness moved it by up to 0.3 eV (12%).", "adsorption_energy_eV": {"r²SCAN+rVV10": -1.16, "rev-vdW-DF2": -0.94, "RPBE-D3": -0.84, "HSE06-D3": -1.23, "ωB97M-V": -1.21}, "agreement": "The 5 functionals agree on the sign. They span 0.39 eV, or 34% of r²SCAN+rVV10's value.", "log10_of_the_desorption_rate_per_s": {"about": "Only an estimate, which takes the binding energy for the barrier. Its prefactor of 1e16 per second is assumed, and could be off by two or three powers of ten. Each 0.1 eV of error in the energy is about another, and r²SCAN+rVV10 mostly binds too strongly, so the true rate is probably higher, and may lie outside the range. A reaction may come first.", "150 °C": {"r²SCAN+rVV10": 2, "range_over_the_functionals": [1, 6]}, "300 °C": {"r²SCAN+rVV10": 6, "range_over_the_functionals": [5, 9]}}, "in_r²SCAN+rVV10": {"geometry": {"about": "A bond here is a distance within 0.4 Å of the sum of two covalent radii, or 0.3 Å with H.", "binding": "Its Ta is bonded to 1 O of the surface. It accepts 1 hydrogen bond.", "bonds_to_the_surface": {"adsorbate Ta (which had bonds to 5 Cl) to surface O (which had bonds to 1 H and 1 Si)": {"ang": [2.27], "bond_index_ICOBI": [0.31]}}, "hydrogen_bonds_ang": [{"surface O–H···Cl": 2.39}], "height_of_its_lowest_Cl_over_the_outermost_O_ang": 0.97, "its_most_changed_bonds_free_and_adsorbed_ang": {"Ta–Cl": [[2.267, 2.355], [2.267, 2.32], [2.319, 2.361], [2.319, 2.304]]}, "largest_move_in_the_slab_but_for_H_ang": {"O": 0.36}, "shortest_distance_to_its_periodic_images_ang": 9.43}, "parts_of_the_energy_eV": {"straining_the_slab": 0.29, "straining_the_adsorbate": 0.42, "joining_the_two_in_those_shapes": -1.87}, "rVV10's_term_within_the_whole_eV": -0.43, "bader_charges_e": {"net_on_the_adsorbate's_atoms": -0.04, "at_its_closest_bonds_before_and_after": {"adsorbate Ta (which had bonds to 5 Cl)": [2.56, 2.66], "surface O (which had bonds to 1 H and 1 Si)": [-1.46, -1.46]}}, "dipole_of_the_free_adsorbate_debye": 0.01, "shift_of_the_vacuum_level_on_adsorption_eV": 0.24, "vibrations": {"about": "Harmonic and unscaled. The slab is fixed but for atoms bonded to the adsorbate (unless 6.5 or more times as heavy as their partner), so some modes are partly the slab's. The zero-point change is with all of it fixed. The adsorbed list has only modes with over 12% of their kinetic energy on the adsorbate, so it may lack the Ta–O stretching against the surface, in which mostly the slab's lighter atom moves. Modes against the surface are rough, and those under 100 cm⁻¹ aren't listed.", "free_per_cm": [406, 405, 405, 365, 332, 188, 187, 167, 141, 141], "adsorbed_per_cm": [406, 380, 355, 341, 332, 307, 191, 161, 157, 153, 142, 133], "change_of_zero_point_energy_on_adsorption_eV": 0.02}, "other_relaxed_structures": [{"binding": "Its Ta is bonded to 1 O of the surface. It accepts 2 hydrogen bonds.", "closest_bonds": ["adsorbate Ta (which had bonds to 5 Cl) to surface O (which had bonds to 1 H and 1 Si), 2.25 Å"], "energy_from_the_same_zero_eV": -1.15}], "structure": {"about": "In Å, from the slab's nearest atom, with z along the outward normal.", "cell_ang": [[12.857, 0.0, 0.0], [-2.052, 12.692, 0.0], [0.0, 0.0, 29.0]], "adsorbate": ["Ta -0.74 -0.37 2.11", "Cl 1.26 -1.60 2.27", "Cl -1.34 -0.65 4.27", "Cl -2.55 0.94 1.50", "Cl -1.80 -2.21 1.23", "Cl 0.53 1.60 2.45"], "nearest_atoms_of_the_slab": ["O 0.00 0.00 0.00", "H -0.21 3.19 0.83", "H 0.96 0.21 0.09", "H -3.12 3.32 0.30", "H 2.80 -3.19 0.60", "H 3.30 -0.36 0.47", "O -0.76 -4.27 -1.10", "O -1.96 -0.79 -1.73", "O -3.31 1.38 -1.70", "O -0.79 3.76 0.31", "O -3.97 3.47 -0.14", "O 2.88 0.46 0.19", "O 3.30 -2.87 -0.15", "Si -0.40 -0.54 -1.54", "O 0.38 -1.92 -1.73", "O -4.50 -0.95 -1.09", "O -3.35 -4.31 -1.54", "Si -3.44 -0.19 -2.03", "Si -2.07 -5.22 -1.18"]}}, "orbital_levels_from_the_vacuum_eV": {"about": "A thin slab's edges differ from a thick crystal's, and may be those of either face. An empty level within 1.2 eV of the vacuum is left out.", "r²SCAN+rVV10": {"clean_slab_over_the_whole_zone": {"highest_filled": -8.31, "lowest_empty": -1.59}, "free_adsorbate": {"highest_filled": -8.12, "lowest_empty": -4.33}, "with_the_adsorbate_on_the_mesh": {"highest_filled": -7.89, "lowest_empty": -4.35, "shares_of_those_on_the_adsorbate": [0.97, 0.96]}}, "HSE06": {"clean_slab_over_the_whole_zone": {"highest_filled": -9.17, "lowest_empty": -1.4}, "free_adsorbate": {"highest_filled": -8.75, "lowest_empty": -4.07}, "with_the_adsorbate_on_the_mesh": {"highest_filled": -8.5, "lowest_empty": -4.06, "shares_of_those_on_the_adsorbate": [0.97, 0.97]}}}, "runs_below": "They are those on the slab with its adsorbate, and any that ran out of memory. The references' had like inputs, and are left out with their warnings. The first steps were stopped after six on purpose, which the DFT code can call a failure.", "run_times": ["relaxations with a learned potential, and not DFT (118 atoms): 11 s on one shared H100.", "search for poses with the learned potential PET-MAD-S 1.6.0 and D3 (118 atoms): 860 s on 16 vCPUs (Intel Xeon).", "r²SCAN+rVV10 first steps from several poses in the DFT code, 3 runs (118 atoms): 233 to 424 s each on 8 vCPUs (AMD EPYC).", "r²SCAN+rVV10 relaxation, 5 runs (118 atoms): 139 to 342 s each on 8 vCPUs (AMD EPYC).", "r²SCAN+rVV10 forces at displaced structures, for vibrations, in the DFT code (118 atoms): 1,733 s on 8 vCPUs (AMD EPYC).", "r²SCAN+rVV10 single point (118 atoms): 302 s on 8 vCPUs (AMD EPYC).", "run in the DFT code that needed more memory: 240 s on 8 vCPUs (AMD EPYC).", "r²SCAN+rVV10 single point (118 atoms): 110 s on 16 vCPUs (AMD EPYC).", "rev-vdW-DF2 and RPBE single points (118 atoms): 64 s on 8 vCPUs (AMD EPYC).", "HSE06 single point (118 atoms): 13 s on one H200.", "ωB97M-V single point (118 atoms): 22 s on one H200."]}